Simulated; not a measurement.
{"formula": "Sr2MnPaS6", "space_group": "P2_1/c", "property": "orbital make-up of the electronic states", "method": {"name": "r²SCAN, with Löwdin's projections of the states", "program": "our DFT code", "known_error": "In our tests on 61 crystals, our DFT code and VASP agreed within 0.05 eV on a centre and 1 point on a share nine times in ten, but another choice of orbitals often changes a share by 10 to 60% of itself, and typically moves a centre by 0.1 eV, or by 0.3 for an early metal's d and 0.7 for a metal's p."}, "notes": ["Our DFT code projects the states on free atoms' orbitals, made orthogonal by Löwdin's method, and our own script averages over energy, so counts and shares are approximate.", "A shell's centre is the mean energy of the middle 80% of its filled states, over all its element's atoms, and its marks are the means around their 10% and 90% points. Its count includes its share of the bonds, so a formally empty shell has one too.", "Energies are from the Fermi level, and states are counted down to −12 eV, or −17 for Pa 6d and S 3p. A shell may have gaps between its marks, so its centre is a mean and needn't be a level. Weight in a distant band can pull a mark far out, and the centre too.", "In reality the 5f states of Pa are much changed by spin–orbit coupling and by correlation, which are left out, so their figures are only a rough guide.", "Densities of states are of both spins, and are converged to about 5%, except beside narrow peaks and in dips. Those at the Fermi level are averaged over about 0.1 eV, so beside a steep edge they take in its tail.", "The rest of the states lies in shells that aren't named, such as most elements' outer s, or in no orbital, as between the atoms. Most metals' empty p shells aren't projected on, so their neighbours' counts and shares take in part of that weight.", "The empty d shell of Sr is projected on for the shares, and not for the counts.", "The d shells of Sr and Pa are wide enough to take in part of the neighbours' states, so their weight in the filled states and at the Fermi level can be too high.", "The remaining notes are on the crystal's structure and ground state.", "Few compounds of Pa have been made, so a missing competing phase is likelier than usual.", "r²SCAN can give a metal moments that are too large, or that the real one lacks, and can choose the wrong order."], "caution": "The crystal's structure or ground state is in some doubt; see the notes after the results.", "structure": {"cell": {"a": 6.779, "b": 7.25, "c": 11.756, "beta": 124.81}, "sites": [["Sr", "4e", 0.2249, 0.0803, 0.7488], ["Mn", "2a", 0, 0, 0], ["Pa", "2d", 0.5, 0, 0.5], ["S", "4e", 0.1423, 0.1962, 0.4499], ["S", "4e", 0.2494, 0.6888, 0.4548], ["S", "4e", 0.3296, 0.0182, 0.2354]], "relaxed_in": "r²SCAN", "starting_structure": "a calculated one from the Alexandria database"}, "values": {"filled_shells": {"Mn 3d": {"electrons_per_atom": 5.3, "centre_eV": -3.34, "lower_mark_eV": -4.4, "upper_mark_eV": -1.4}, "Pa 6d": {"electrons_per_atom": 2.9, "centre_eV": null, "lower_mark_eV": null, "upper_mark_eV": -1.7}, "Pa 5f": {"electrons_per_atom": 1.7, "centre_eV": -1.61, "lower_mark_eV": -3.8, "upper_mark_eV": -0.7}, "S 3p": {"electrons_per_atom": 4.8, "centre_eV": -2.28, "lower_mark_eV": -4.1, "upper_mark_eV": -0.9}}, "states_at_the_fermi_level_per_eV_per_atom": 0.065, "mean_states_per_eV_per_atom_in_ranges_from_the_fermi_level": {"−1.5 to 0 eV": 0.76, "−0.3 to 0 eV": 0.24, "0 to 0.3 eV": 0.093, "0 to 1.5 eV": 0.072}, "shares_at_the_fermi_level_percent": {"S 3p": 50, "Mn 3d": 24, "Pa 5f": 17, "Pa 6d": 3, "Sr 4d": 2, "the rest": 6}, "states_at_the_fermi_level_per_eV_per_atom_of_its_element": {"Sr 4d": 0.005, "Mn 3d": 0.15, "Pa 6d": 0.017, "Pa 5f": 0.11, "S 3p": 0.054}}, "ground_state": {"method": "r²SCAN", "program": "our DFT code", "energy_above_hull_meV_per_atom": 13, "magnetic_order": "ferromagnetic", "kind_of_order_is_decided_in_this_method": false}, "notes_on_the_results": {"notes": ["Part of Pa 6d lies far down, among the s bands, which pull its lower mark down to −12.3 eV, and can pull its centre too, which comes out at −4.75 eV, so neither is given as a value.", "Within 1.5 eV of the Fermi level the density of states, per eV and atom and averaged over about 0.1 eV, is highest (1.52) at −1.25 eV. It stays above half of that from −2.88 to −0.78 eV, which reaches beyond those 1.5 eV. Unaveraged, it is under 0.002, as in a gap or a very light band, from about +0.59 to +1.44 eV.", "The remaining notes are on the crystal's structure and ground state.", "The magnetic order is undecided, since the lowest states are too close to rank with confidence.", "The ground state's bands, in r²SCAN, touch or overlap only slightly, and that functional can close a real gap."]}, "run_times": {"this_property": ["Our DFT code, r²SCAN single point with density of states, 2 runs (20 atoms, 120 k-points, 630-point k-mesh for the density of states, spin-polarised): 4.2 to 4.5 min each on 16 vCPUs (Intel Xeon).", "Of these, the runs added for the analysis of the shells (methods run: r²SCAN) used 73 vCPU-minutes.", "Of these, the runs added for the analysis of the Fermi level (methods run: r²SCAN) used 67 vCPU-minutes.", "A calculation may also rest on runs that weren't added for it."]}}